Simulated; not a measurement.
{"material": "amorphous Ho₀.₉Ca₀.₁O₁.₄₅ on GaN", "family": "amorphous insulators on GaN and silicon carbide", "design": {"channel": "GaN", "host": "Ho", "guest": "Ca", "share": 0.1, "nitrogen": 0}, "what": "one periodic stack of amorphous Ho₀.₉Ca₀.₁O₁.₄₅ and GaN(0001), with two interfaces", "formula": "Ca4Ga120Ho38H18N120O70", "method": "Quenched from the melt with the learned potential PET-MAD, and partly relaxed in r²SCAN (our DFT code) with the channel's inner planes held. The barriers use this stack's line-up, HSE06 edges for the channel, and dielectric-dependent PBE0 edges for the vibrating glass. The channel is two mirrored halves, whose backs are capped with hydrogen and face each other across a gap.", "check_against_measurements": {"summary": "Barriers for holes were compared with 18 photoemission values from three groups, mostly of simple oxides on GaN. A change of insulator within one group's values was 0.63 eV off, against 1.03 eV for predicting no change, but among the metal oxides alone it was hardly better than predicting no change. Barriers for electrons failed the same check (1.6 eV off, no better than no change), and oxynitrides, the interface's own dipole and the other properties are unchecked.", "properties": {"barrier for holes": {"bar": "missed, with an error in a change of 0.63 eV, where 0.5 was allowed and predicting no change gives 1.03", "least_change_taken_as_resolved": "0.65 eV"}}, "failed": {"barrier for electrons": "an error in a change of 1.63 eV, against a bar of 0.50 and 1.60 for predicting no change"}}, "known_limit": "Against 12 measured cases on GaN and SiC, ten of this method's conduction edges were within about 0.8 eV, as often high as low. MgO's was about 3 eV too low, and that of an oxide of Al and Ti 1.5 eV too high. So a change in the barrier for electrons between insulators was no better than predicting none. Where our DFT code holds a lanthanide's 4f shell in the core, it uses pslibrary's PAW files with an added f projector. That projector was set by agreement with VASP, so a repeat in VASP isn't wholly independent.", "caveats": ["The learned potential treated Ho as Y. DFT has Ho with its 4f shell in the core, so the edges leave out any 4f levels.", "By our own rule, a cell is partly crystallised if its cations' strongest Bragg peak is over half a perfect crystal's. Glassy ones have 0.15 to 0.4 of it, and some lie between.", "The hybrid's gaps of these glasses can miss those of real films by about 2 eV either way. Silica's is 9.9 eV against a measured 8.9 (Afanas'ev and Stesmans, 2000), and MgO's barriers on GaN are 2.3 eV for holes and 0.1 for electrons, against a measured 1.2 and 2.8 (Supardan and colleagues, 2019)."], "quench_ps": 13.8, "partly_crystallised": false, "strongest_bragg_peak_of_the_cations": 0.24, "barriers_ev": {"electrons": 1.706, "holes": 0.596}, "r2scan_gap_at_one_k_point_ev": 1.759, "largest_force_left_ev_angstrom": 0.117, "structure_from_learned_potential": {"lattice_angstrom": [[9.567, 5.524, 0.0], [-9.567, 5.524, 0.0], [0.0, 0.0, 49.092]], "sites_fractional": [["Ga", 0.0006, 0.5132, 0.572], ["Ga", 0.1711, 0.8388, 0.5713], ["Ga", 0.9949, 0.0035, 0.5711], ["Ga", 0.1633, 0.3369, 0.5744], ["Ga", 0.3319, 0.6686, 0.5719], ["Ga", 0.3269, 0.168, 0.5722], ["Ga", 0.4983, 0.498, 0.5735], ["Ga", 0.6604, 0.8419, 0.572], ["Ga", 0.4968, 0.0039, 0.5707], ["Ga", 0.6675, 0.336, 0.5734], ["Ga", 0.8322, 0.6729, 0.5725], ["Ga", 0.8342, 0.1698, 0.5628], ["N", 0.1687, 0.6712, 0.5577], ["N", 0.3327, 0.0068, 0.5577], ["N", 0.1625, 0.1716, 0.559], ["N", 0.3308, 0.4994, 0.5597], ["N", 0.495, 0.8366, 0.5579], ["N", 0.499, 0.3322, 0.5593], ["N", 0.6631, 0.6721, 0.5601], ["N", 0.8293, 0.0008, 0.5564], ["N", 0.6667, 0.1706, 0.5581], ["N", 0.8294, 0.5042, 0.5591], ["N", 0.0007, 0.8379, 0.5591], ["N", 0.9999, 0.3414, 0.5591], ["Ga", 0.1677, 0.6677, 0.5185], ["Ga", 0.3327, 0.0009, 0.5185], ["Ga", 0.1666, 0.1678, 0.5191], ["Ga", 0.3335, 0.4999, 0.5196], ["Ga", 0.4992, 0.8333, 0.5186], ["Ga", 0.4997, 0.3332, 0.5194], ["Ga", 0.6659, 0.6669, 0.5196], ["Ga", 0.8327, 0.9977, 0.5171], ["Ga", 0.6644, 0.1673, 0.5177], ["Ga", 0.8325, 0.5005, 0.5192], ["Ga", 0.0002, 0.8334, 0.519], ["Ga", 0.0034, 0.3372, 0.5182], ["N", 0.0, 0.5, 0.5056], ["N", 0.1667, 0.8333, 0.5056], ["N", 0.0, 0.0, 0.5056], ["N", 0.1667, 0.3333, 0.5056], ["N", 0.3333, 0.6667, 0.5056], ["N", 0.3333, 0.1667, 0.5056], ["N", 0.5, 0.5, 0.5056], ["N", 0.6667, 0.8333, 0.5056], ["N", 0.5, 0.0, 0.5056], ["N", 0.6667, 0.3333, 0.5056], ["N", 0.8333, 0.6667, 0.5056], ["N", 0.8333, 0.1667, 0.5056], ["Ga", 0.0, 0.5, 0.4657], ["Ga", 0.1667, 0.8333, 0.4657], ["Ga", 0.0, 0.0, 0.4657], ["Ga", 0.1667, 0.3333, 0.4657], ["Ga", 0.3333, 0.6667, 0.4657], ["Ga", 0.3333, 0.1667, 0.4657], ["Ga", 0.5, 0.5, 0.4657], ["Ga", 0.6667, 0.8333, 0.4657], ["Ga", 0.5, 0.0, 0.4657], ["Ga", 0.6667, 0.3333, 0.4657], ["Ga", 0.8333, 0.6667, 0.4657], ["Ga", 0.8333, 0.1667, 0.4657], ["N", 0.1667, 0.6667, 0.4527], ["N", 0.3333, 1.0, 0.4527], ["N", 0.1667, 0.1667, 0.4527], ["N", 0.3333, 0.5, 0.4527], ["N", 0.5, 0.8333, 0.4527], ["N", 0.5, 0.3333, 0.4527], ["N", 0.6667, 0.6667, 0.4527], ["N", 0.8333, 1.0, 0.4527], ["N", 0.6667, 0.1667, 0.4527], ["N", 0.8333, 0.5, 0.4527], ["N", 0.0, 0.8333, 0.4527], ["N", 1.0, 0.3333, 0.4527], ["Ga", 0.1667, 0.6667, 0.4128], ["Ga", 0.3333, 1.0, 0.4128], ["Ga", 0.1667, 0.1667, 0.4128], ["Ga", 0.3333, 0.5, 0.4128], ["Ga", 0.5, 0.8333, 0.4128], ["Ga", 0.5, 0.3333, 0.4128], ["Ga", 0.6667, 0.6667, 0.4128], ["Ga", 0.8333, 1.0, 0.4128], ["Ga", 0.6667, 0.1667, 0.4128], ["Ga", 0.8333, 0.5, 0.4128], ["Ga", 0.0, 0.8333, 0.4128], ["Ga", 1.0, 0.3333, 0.4128], ["N", 0.0, 0.5, 0.3998], ["N", 0.1667, 0.8333, 0.3998], ["N", 0.0, 0.0, 0.3998], ["N", 0.1667, 0.3333, 0.3998], ["N", 0.3333, 0.6667, 0.3998], ["N", 0.3333, 0.1667, 0.3998], ["N", 0.5, 0.5, 0.3998], ["N", 0.6667, 0.8333, 0.3998], ["N", 0.5, 0.0, 0.3998], ["N", 0.6667, 0.3333, 0.3998], ["N", 0.8333, 0.6667, 0.3998], ["N", 0.8333, 0.1667, 0.3998], ["Ga", 0.0, 0.5, 0.3599], ["Ga", 0.1667, 0.8333, 0.3599], ["Ga", 0.0, 0.0, 0.3599], ["Ga", 0.1667, 0.3333, 0.3599], ["Ga", 0.3333, 0.6667, 0.3599], ["Ga", 0.3333, 0.1667, 0.3599], ["Ga", 0.5, 0.5, 0.3599], ["Ga", 0.6667, 0.8333, 0.3599], ["Ga", 0.5, 0.0, 0.3599], ["Ga", 0.6667, 0.3333, 0.3599], ["Ga", 0.8333, 0.6667, 0.3599], ["Ga", 0.8333, 0.1667, 0.3599], ["N", 0.1667, 0.6667, 0.3469], ["N", 0.3333, 1.0, 0.3469], ["N", 0.1667, 0.1667, 0.3469], ["N", 0.3333, 0.5, 0.3469], ["N", 0.5, 0.8333, 0.3469], ["N", 0.5, 0.3333, 0.3469], ["N", 0.6667, 0.6667, 0.3469], ["N", 0.8333, 1.0, 0.3469], ["N", 0.6667, 0.1667, 0.3469], ["N", 0.8333, 0.5, 0.3469], ["N", 0.0, 0.8333, 0.3469], ["N", 1.0, 0.3333, 0.3469], ["H", 0.3333, 1.0, 0.3261], ["H", 0.1667, 0.1667, 0.3261], ["H", 0.3333, 0.5, 0.3261], ["H", 0.5, 0.8333, 0.3261], ["H", 0.6667, 0.6667, 0.3261], ["H", 0.6667, 0.1667, 0.3261], ["H", 0.8333, 0.5, 0.3261], ["H", 0.0, 0.8333, 0.3261], ["H", 1.0, 0.3333, 0.3261], ["Ga", 0.0032, 0.497, 0.998], ["Ga", 0.1687, 0.8308, 0.0065], ["Ga", 0.0039, 0.9998, 0.9995], ["Ga", 0.1708, 0.329, 0.9993], ["Ga", 0.3385, 0.6664, 0.9973], ["Ga", 0.3367, 0.1628, 0.9997], ["Ga", 0.502, 0.4982, 0.0064], ["Ga", 0.669, 0.8312, 0.9975], ["Ga", 0.5028, 0.9928, 0.998], ["Ga", 0.6718, 0.3325, 0.9979], ["Ga", 0.837, 0.6595, 0.9974], ["Ga", 0.8348, 0.1645, 0.0065], ["N", 0.17, 0.6634, 0.0127], ["N", 0.3382, 0.9966, 0.0135], ["N", 0.1706, 0.1637, 0.0135], ["N", 0.3344, 0.4988, 0.0133], ["N", 0.5038, 0.8292, 0.0127], ["N", 0.5042, 0.3312, 0.013], ["N", 0.6723, 0.6652, 0.0123], ["N", 0.8351, 0.9968, 0.0131], ["N", 0.6662, 0.1636, 0.013], ["N", 0.8372, 0.4966, 0.0127], ["N", 0.9995, 0.8295, 0.0129], ["N", 0.0043, 0.3314, 0.0131], ["Ga", 0.1672, 0.6645, 0.053], ["Ga", 0.3355, 0.0009, 0.0534], ["Ga", 0.1672, 0.1665, 0.0527], ["Ga", 0.3322, 0.5003, 0.0532], ["Ga", 0.5005, 0.8327, 0.052], ["Ga", 0.5008, 0.3318, 0.0532], ["Ga", 0.6692, 0.6684, 0.0528], ["Ga", 0.8332, 0.998, 0.0533], ["Ga", 0.665, 0.1664, 0.0531], ["Ga", 0.8339, 0.4997, 0.052], ["Ga", 0.9984, 0.8326, 0.0531], ["Ga", 0.0019, 0.3347, 0.0532], ["N", 0.0, 0.5, 0.0659], ["N", 0.1667, 0.8333, 0.0659], ["N", 0.0, 0.0, 0.0659], ["N", 0.1667, 0.3333, 0.0659], ["N", 0.3333, 0.6667, 0.0659], ["N", 0.3333, 0.1667, 0.0659], ["N", 0.5, 0.5, 0.0659], ["N", 0.6667, 0.8333, 0.0659], ["N", 0.5, 0.0, 0.0659], ["N", 0.6667, 0.3333, 0.0659], ["N", 0.8333, 0.6667, 0.0659], ["N", 0.8333, 0.1667, 0.0659], ["Ga", 0.0, 0.5, 0.1058], ["Ga", 0.1667, 0.8333, 0.1058], ["Ga", 0.0, 0.0, 0.1058], ["Ga", 0.1667, 0.3333, 0.1058], ["Ga", 0.3333, 0.6667, 0.1058], ["Ga", 0.3333, 0.1667, 0.1058], ["Ga", 0.5, 0.5, 0.1058], ["Ga", 0.6667, 0.8333, 0.1058], ["Ga", 0.5, 0.0, 0.1058], ["Ga", 0.6667, 0.3333, 0.1058], ["Ga", 0.8333, 0.6667, 0.1058], ["Ga", 0.8333, 0.1667, 0.1058], ["N", 0.1667, 0.6667, 0.1188], ["N", 0.3333, 1.0, 0.1188], ["N", 0.1667, 0.1667, 0.1188], ["N", 0.3333, 0.5, 0.1188], ["N", 0.5, 0.8333, 0.1188], ["N", 0.5, 0.3333, 0.1188], ["N", 0.6667, 0.6667, 0.1188], ["N", 0.8333, 1.0, 0.1188], ["N", 0.6667, 0.1667, 0.1188], ["N", 0.8333, 0.5, 0.1188], ["N", 0.0, 0.8333, 0.1188], ["N", 1.0, 0.3333, 0.1188], ["Ga", 0.1667, 0.6667, 0.1587], ["Ga", 0.3333, 1.0, 0.1587], ["Ga", 0.1667, 0.1667, 0.1587], ["Ga", 0.3333, 0.5, 0.1587], ["Ga", 0.5, 0.8333, 0.1587], ["Ga", 0.5, 0.3333, 0.1587], ["Ga", 0.6667, 0.6667, 0.1587], ["Ga", 0.8333, 1.0, 0.1587], ["Ga", 0.6667, 0.1667, 0.1587], ["Ga", 0.8333, 0.5, 0.1587], ["Ga", 0.0, 0.8333, 0.1587], ["Ga", 1.0, 0.3333, 0.1587], ["N", 0.0, 0.5, 0.1718], ["N", 0.1667, 0.8333, 0.1718], ["N", 0.0, 0.0, 0.1718], ["N", 0.1667, 0.3333, 0.1718], ["N", 0.3333, 0.6667, 0.1718], ["N", 0.3333, 0.1667, 0.1718], ["N", 0.5, 0.5, 0.1718], ["N", 0.6667, 0.8333, 0.1718], ["N", 0.5, 0.0, 0.1718], ["N", 0.6667, 0.3333, 0.1718], ["N", 0.8333, 0.6667, 0.1718], ["N", 0.8333, 0.1667, 0.1718], ["Ga", 0.0, 0.5, 0.2116], ["Ga", 0.1667, 0.8333, 0.2116], ["Ga", 0.0, 0.0, 0.2116], ["Ga", 0.1667, 0.3333, 0.2116], ["Ga", 0.3333, 0.6667, 0.2116], ["Ga", 0.3333, 0.1667, 0.2116], ["Ga", 0.5, 0.5, 0.2116], ["Ga", 0.6667, 0.8333, 0.2116], ["Ga", 0.5, 0.0, 0.2116], ["Ga", 0.6667, 0.3333, 0.2116], ["Ga", 0.8333, 0.6667, 0.2116], ["Ga", 0.8333, 0.1667, 0.2116], ["N", 0.1667, 0.6667, 0.2247], ["N", 0.3333, 1.0, 0.2247], ["N", 0.1667, 0.1667, 0.2247], ["N", 0.3333, 0.5, 0.2247], ["N", 0.5, 0.8333, 0.2247], ["N", 0.5, 0.3333, 0.2247], ["N", 0.6667, 0.6667, 0.2247], ["N", 0.8333, 1.0, 0.2247], ["N", 0.6667, 0.1667, 0.2247], ["N", 0.8333, 0.5, 0.2247], ["N", 0.0, 0.8333, 0.2247], ["N", 1.0, 0.3333, 0.2247], ["H", 0.3333, 1.0, 0.2454], ["H", 0.1667, 0.1667, 0.2454], ["H", 0.3333, 0.5, 0.2454], ["H", 0.5, 0.8333, 0.2454], ["H", 0.6667, 0.6667, 0.2454], ["H", 0.6667, 0.1667, 0.2454], ["H", 0.8333, 0.5, 0.2454], ["H", 0.0, 0.8333, 0.2454], ["H", 1.0, 0.3333, 0.2454], ["Ho", 0.5166, 0.1502, 0.936], ["Ho", 0.4864, 0.1353, 0.8135], ["O", 0.6709, 0.3197, 0.611], ["O", 0.5971, 0.9423, 0.7136], ["Ho", 0.8881, 0.7985, 0.8731], ["O", 0.6657, 0.8939, 0.608], ["O", 0.7044, 0.3415, 0.8509], ["O", 0.4498, 0.7093, 0.7805], ["Ho", 0.8526, 0.8248, 0.9369], ["Ho", 0.4009, 0.56, 0.6374], ["Ho", 0.1191, 0.1148, 0.8126], ["O", 0.5026, 0.0689, 0.7689], ["Ho", 0.0776, 0.8005, 0.8157], ["Ca", 0.7994, 0.1248, 0.6985], ["Ho", 0.6017, 0.7663, 0.6911], ["O", 0.8701, 0.623, 0.8977], ["O", 0.52, 0.0492, 0.6584], ["O", 0.3532, 0.6071, 0.9005], ["Ho", 0.3613, 0.8478, 0.634], ["O", 0.5338, 0.4779, 0.8569], ["O", 0.1389, 0.3323, 0.6122], ["O", 0.71, 0.781, 0.9017], ["O", 0.1894, 0.2608, 0.8459], ["O", 0.3023, 0.1387, 0.7963], ["Ho", 0.4198, 0.9594, 0.6978], ["O", 0.073, 0.9585, 0.845], ["O", 0.5358, 0.9861, 0.8983], ["O", 0.4027, 0.1116, 0.8568], ["O", 0.3506, 0.6758, 0.6094], ["O", 0.3412, 0.659, 0.9609], ["Ho", 0.1986, 0.119, 0.8768], ["O", 0.1955, 0.1765, 0.6768], ["Ho", 0.1296, 0.1465, 0.6336], ["O", 0.0143, 0.55, 0.6082], ["O", 0.3028, 0.8709, 0.8207], ["O", 0.8172, 0.5257, 0.7374], ["O", 0.5043, 0.0273, 0.6077], ["O", 0.9308, 0.2897, 0.863], ["O", 0.1847, 0.3272, 0.9628], ["Ho", 0.1231, 0.9591, 0.6915], ["O", 0.705, 0.2385, 0.7177], ["Ho", 0.8422, 0.8225, 0.761], ["Ho", 0.4095, 0.897, 0.8614], ["Ho", 0.5337, 0.6561, 0.8748], ["O", 0.4167, 0.7501, 0.6699], ["O", 0.3671, 0.1863, 0.9091], ["O", 0.2201, 0.854, 0.6682], ["Ho", 0.6866, 0.5284, 0.8232], ["O", 0.0164, 0.489, 0.9618], ["O", 0.6891, 0.2949, 0.9062], ["Ho", 0.1887, 0.4888, 0.9343], ["Ho", 0.2521, 0.596, 0.6991], ["O", 0.0366, 0.5047, 0.7124], ["O", 0.5404, 0.3432, 0.6684], ["Ho", 0.3927, 0.312, 0.7001], ["O", 0.2002, 0.8477, 0.6081], ["O", 0.6217, 0.6579, 0.6555], ["O", 0.6682, 0.7449, 0.7321], ["Ho", 0.5371, 0.3127, 0.8788], ["Ho", 0.5543, 0.9104, 0.7561], ["Ca", 0.5158, 0.8193, 0.9331], ["Ho", 0.8263, 0.4362, 0.6978], ["O", 0.6241, 0.3456, 0.797], ["O", 0.1073, 0.6731, 0.7837], ["O", 0.9971, 0.9042, 0.6541], ["O", 0.1717, 0.287, 0.9051], ["O", 0.2996, 0.1573, 0.6102], ["Ho", 0.4814, 0.1967, 0.6336], ["Ho", 0.7204, 0.1647, 0.8716], ["O", 0.349, 0.1532, 0.9635], ["O", 0.8508, 0.6548, 0.9605], ["O", 0.0288, 0.9197, 0.787], ["O", 0.8396, 0.6927, 0.6102], ["O", 0.0294, 0.4798, 0.9054], ["O", 0.678, 0.3268, 0.9613], ["Ho", 0.7957, 0.8427, 0.6334], ["O", 0.4966, 0.475, 0.6104], ["O", 0.7496, 0.9582, 0.6653], ["O", 0.9605, 0.0165, 0.6071], ["Ho", 0.0273, 0.7355, 0.6353], ["O", 0.3297, 0.086, 0.7132], ["Ho", 0.2696, 0.6647, 0.81], ["O", 0.4439, 0.7291, 0.8417], ["Ho", 0.6329, 0.8386, 0.8152], ["O", 0.4033, 0.5351, 0.712], ["O", 0.0075, 0.9979, 0.963], ["O", 0.901, 0.6499, 0.8392], ["Ho", 0.1844, 0.1588, 0.9384], ["O", 0.0331, 0.855, 0.7311], ["Ho", 0.9283, 0.4999, 0.8665], ["Ho", 0.6976, 0.0755, 0.6347], ["O", 0.6026, 0.0184, 0.8366], ["O", 0.5107, 0.9876, 0.9615], ["Ho", 0.6381, 0.314, 0.754], ["O", 0.206, 0.4752, 0.6618], ["O", 0.1345, 0.5744, 0.845], ["O", 0.0334, 0.9654, 0.905], ["O", 0.6883, 0.8302, 0.9612], ["Ca", 0.2669, 0.0109, 0.7581], ["Ho", 0.0502, 0.6641, 0.7418], ["Ho", 0.1512, 0.4052, 0.8713], ["O", 0.2903, 0.7844, 0.7273], ["Ca", 0.6902, 0.5077, 0.6369], ["O", 0.7498, 0.9517, 0.7768], ["Ho", 0.8584, 0.4826, 0.9328], ["Ho", 0.513, 0.5691, 0.7539], ["O", 0.684, 0.6541, 0.7868], ["Ho", 0.0211, 0.4208, 0.6393], ["O", 0.7208, 0.7637, 0.8435], ["O", 0.4843, 0.3656, 0.7413], ["O", 0.8496, 0.2498, 0.6595], ["O", 0.9055, 0.5475, 0.6592]]}, "structure_after_r2scan": {"lattice_angstrom": [[9.567, 5.524, 0.0], [-9.567, 5.524, 0.0], [0.0, 0.0, 49.092]], "sites_fractional": [["Ga", 0.0001, 0.5118, 0.5724], ["Ga", 0.1701, 0.837, 0.5718], ["Ga", 0.9945, 0.0013, 0.5715], ["Ga", 0.161, 0.3347, 0.5745], ["Ga", 0.3315, 0.6673, 0.5723], ["Ga", 0.326, 0.1671, 0.5724], ["Ga", 0.4966, 0.4973, 0.5738], ["Ga", 0.6609, 0.8409, 0.5722], ["Ga", 0.496, 0.0021, 0.5711], ["Ga", 0.6652, 0.3347, 0.5735], ["Ga", 0.8311, 0.6712, 0.5731], ["Ga", 0.8335, 0.1686, 0.5633], ["N", 0.1686, 0.6705, 0.5579], ["N", 0.332, 0.0055, 0.5581], ["N", 0.1615, 0.17, 0.5591], ["N", 0.3293, 0.4982, 0.5599], ["N", 0.495, 0.8354, 0.5581], ["N", 0.4975, 0.3317, 0.5594], ["N", 0.6629, 0.6711, 0.5602], ["N", 0.8298, 0.0001, 0.5567], ["N", 0.6656, 0.1694, 0.5583], ["N", 0.8286, 0.503, 0.5593], ["N", 0.9999, 0.8357, 0.5593], ["N", 0.999, 0.3406, 0.5591], ["Ga", 0.1678, 0.6677, 0.5188], ["Ga", 0.3326, 0.0008, 0.5188], ["Ga", 0.1665, 0.1676, 0.5193], ["Ga", 0.3332, 0.4997, 0.5198], ["Ga", 0.4991, 0.8331, 0.5188], ["Ga", 0.4994, 0.3331, 0.5196], ["Ga", 0.6659, 0.6668, 0.5199], ["Ga", 0.8329, 0.9977, 0.5174], ["Ga", 0.6642, 0.1672, 0.518], ["Ga", 0.8324, 0.5005, 0.5195], ["Ga", 0.0001, 0.8331, 0.5194], ["Ga", 0.0031, 0.3371, 0.5184], ["N", 0.0, 0.5, 0.5056], ["N", 0.1667, 0.8333, 0.5056], ["N", 0.0, 0.0, 0.5056], ["N", 0.1667, 0.3333, 0.5056], ["N", 0.3333, 0.6667, 0.5056], ["N", 0.3333, 0.1667, 0.5056], ["N", 0.5, 0.5, 0.5056], ["N", 0.6667, 0.8333, 0.5056], ["N", 0.5, 0.0, 0.5056], ["N", 0.6667, 0.3333, 0.5056], ["N", 0.8333, 0.6667, 0.5056], ["N", 0.8333, 0.1667, 0.5056], ["Ga", 0.0, 0.5, 0.4657], ["Ga", 0.1667, 0.8333, 0.4657], ["Ga", 0.0, 0.0, 0.4657], ["Ga", 0.1667, 0.3333, 0.4657], ["Ga", 0.3333, 0.6667, 0.4657], ["Ga", 0.3333, 0.1667, 0.4657], ["Ga", 0.5, 0.5, 0.4657], ["Ga", 0.6667, 0.8333, 0.4657], ["Ga", 0.5, 0.0, 0.4657], ["Ga", 0.6667, 0.3333, 0.4657], ["Ga", 0.8333, 0.6667, 0.4657], ["Ga", 0.8333, 0.1667, 0.4657], ["N", 0.1667, 0.6667, 0.4527], ["N", 0.3333, 1.0, 0.4527], ["N", 0.1667, 0.1667, 0.4527], ["N", 0.3333, 0.5, 0.4527], ["N", 0.5, 0.8333, 0.4527], ["N", 0.5, 0.3333, 0.4527], ["N", 0.6667, 0.6667, 0.4527], ["N", 0.8333, 1.0, 0.4527], ["N", 0.6667, 0.1667, 0.4527], ["N", 0.8333, 0.5, 0.4527], ["N", 0.0, 0.8333, 0.4527], ["N", 1.0, 0.3333, 0.4527], ["Ga", 0.1667, 0.6667, 0.4128], ["Ga", 0.3333, 1.0, 0.4128], ["Ga", 0.1667, 0.1667, 0.4128], ["Ga", 0.3333, 0.5, 0.4128], ["Ga", 0.5, 0.8333, 0.4128], ["Ga", 0.5, 0.3333, 0.4128], ["Ga", 0.6667, 0.6667, 0.4128], ["Ga", 0.8333, 1.0, 0.4128], ["Ga", 0.6667, 0.1667, 0.4128], ["Ga", 0.8333, 0.5, 0.4128], ["Ga", 0.0, 0.8333, 0.4128], ["Ga", 1.0, 0.3333, 0.4128], ["N", 0.0, 0.5, 0.3998], ["N", 0.1667, 0.8333, 0.3998], ["N", 0.0, 0.0, 0.3998], ["N", 0.1667, 0.3333, 0.3998], ["N", 0.3333, 0.6667, 0.3998], ["N", 0.3333, 0.1667, 0.3998], ["N", 0.5, 0.5, 0.3998], ["N", 0.6667, 0.8333, 0.3998], ["N", 0.5, 0.0, 0.3998], ["N", 0.6667, 0.3333, 0.3998], ["N", 0.8333, 0.6667, 0.3998], ["N", 0.8333, 0.1667, 0.3998], ["Ga", 0.0, 0.5, 0.3599], ["Ga", 0.1667, 0.8333, 0.3599], ["Ga", 0.0, 0.0, 0.3599], ["Ga", 0.1667, 0.3333, 0.3599], ["Ga", 0.3333, 0.6667, 0.3599], ["Ga", 0.3333, 0.1667, 0.3599], ["Ga", 0.5, 0.5, 0.3599], ["Ga", 0.6667, 0.8333, 0.3599], ["Ga", 0.5, 0.0, 0.3599], ["Ga", 0.6667, 0.3333, 0.3599], ["Ga", 0.8333, 0.6667, 0.3599], ["Ga", 0.8333, 0.1667, 0.3599], ["N", 0.1667, 0.6667, 0.3469], ["N", 0.3333, 1.0, 0.3469], ["N", 0.1667, 0.1667, 0.3469], ["N", 0.3333, 0.5, 0.3469], ["N", 0.5, 0.8333, 0.3469], ["N", 0.5, 0.3333, 0.3469], ["N", 0.6667, 0.6667, 0.3469], ["N", 0.8333, 1.0, 0.3469], ["N", 0.6667, 0.1667, 0.3469], ["N", 0.8333, 0.5, 0.3469], ["N", 0.0, 0.8333, 0.3469], ["N", 1.0, 0.3333, 0.3469], ["H", 0.3333, 1.0, 0.3261], ["H", 0.1667, 0.1667, 0.3261], ["H", 0.3333, 0.5, 0.3261], ["H", 0.5, 0.8333, 0.3261], ["H", 0.6667, 0.6667, 0.3261], ["H", 0.6667, 0.1667, 0.3261], ["H", 0.8333, 0.5, 0.3261], ["H", 0.0, 0.8333, 0.3261], ["H", 1.0, 0.3333, 0.3261], ["Ga", 0.0028, 0.497, 0.9974], ["Ga", 0.169, 0.8315, 0.006], ["Ga", 0.0042, 0.9997, 0.9988], ["Ga", 0.1709, 0.3293, 0.9987], ["Ga", 0.3385, 0.6667, 0.9966], ["Ga", 0.3367, 0.1632, 0.9991], ["Ga", 0.502, 0.4986, 0.006], ["Ga", 0.6698, 0.8313, 0.997], ["Ga", 0.5031, 0.9936, 0.9975], ["Ga", 0.6719, 0.333, 0.9974], ["Ga", 0.8373, 0.6595, 0.997], ["Ga", 0.8352, 0.1652, 0.0061], ["N", 0.1702, 0.6639, 0.0123], ["N", 0.3385, 0.9973, 0.0132], ["N", 0.1706, 0.1639, 0.0131], ["N", 0.3346, 0.4992, 0.0129], ["N", 0.5042, 0.8296, 0.0122], ["N", 0.5042, 0.3316, 0.0128], ["N", 0.6727, 0.6654, 0.0121], ["N", 0.8359, 0.9975, 0.0128], ["N", 0.6667, 0.1642, 0.0127], ["N", 0.8373, 0.4968, 0.0124], ["N", 0.9998, 0.8298, 0.0127], ["N", 0.0048, 0.3319, 0.0129], ["Ga", 0.1672, 0.6646, 0.0526], ["Ga", 0.3356, 0.001, 0.053], ["Ga", 0.1671, 0.1665, 0.0523], ["Ga", 0.3321, 0.5003, 0.0528], ["Ga", 0.5005, 0.8328, 0.0516], ["Ga", 0.5008, 0.3319, 0.0529], ["Ga", 0.6693, 0.6684, 0.0525], ["Ga", 0.8333, 0.9981, 0.0529], ["Ga", 0.6649, 0.1664, 0.0527], ["Ga", 0.8339, 0.4997, 0.0518], ["Ga", 0.9983, 0.8327, 0.0528], ["Ga", 0.0021, 0.3349, 0.0529], ["N", 0.0, 0.5, 0.0659], ["N", 0.1667, 0.8333, 0.0659], ["N", 0.0, 0.0, 0.0659], ["N", 0.1667, 0.3333, 0.0659], ["N", 0.3333, 0.6667, 0.0659], ["N", 0.3333, 0.1667, 0.0659], ["N", 0.5, 0.5, 0.0659], ["N", 0.6667, 0.8333, 0.0659], ["N", 0.5, 0.0, 0.0659], ["N", 0.6667, 0.3333, 0.0659], ["N", 0.8333, 0.6667, 0.0659], ["N", 0.8333, 0.1667, 0.0659], ["Ga", 0.0, 0.5, 0.1058], ["Ga", 0.1667, 0.8333, 0.1058], ["Ga", 0.0, 0.0, 0.1058], ["Ga", 0.1667, 0.3333, 0.1058], ["Ga", 0.3333, 0.6667, 0.1058], ["Ga", 0.3333, 0.1667, 0.1058], ["Ga", 0.5, 0.5, 0.1058], ["Ga", 0.6667, 0.8333, 0.1058], ["Ga", 0.5, 0.0, 0.1058], ["Ga", 0.6667, 0.3333, 0.1058], ["Ga", 0.8333, 0.6667, 0.1058], ["Ga", 0.8333, 0.1667, 0.1058], ["N", 0.1667, 0.6667, 0.1188], ["N", 0.3333, 1.0, 0.1188], ["N", 0.1667, 0.1667, 0.1188], ["N", 0.3333, 0.5, 0.1188], ["N", 0.5, 0.8333, 0.1188], ["N", 0.5, 0.3333, 0.1188], ["N", 0.6667, 0.6667, 0.1188], ["N", 0.8333, 1.0, 0.1188], ["N", 0.6667, 0.1667, 0.1188], ["N", 0.8333, 0.5, 0.1188], ["N", 0.0, 0.8333, 0.1188], ["N", 1.0, 0.3333, 0.1188], ["Ga", 0.1667, 0.6667, 0.1587], ["Ga", 0.3333, 1.0, 0.1587], ["Ga", 0.1667, 0.1667, 0.1587], ["Ga", 0.3333, 0.5, 0.1587], ["Ga", 0.5, 0.8333, 0.1587], ["Ga", 0.5, 0.3333, 0.1587], ["Ga", 0.6667, 0.6667, 0.1587], ["Ga", 0.8333, 1.0, 0.1587], ["Ga", 0.6667, 0.1667, 0.1587], ["Ga", 0.8333, 0.5, 0.1587], ["Ga", 0.0, 0.8333, 0.1587], ["Ga", 1.0, 0.3333, 0.1587], ["N", 0.0, 0.5, 0.1718], ["N", 0.1667, 0.8333, 0.1718], ["N", 0.0, 0.0, 0.1718], ["N", 0.1667, 0.3333, 0.1718], ["N", 0.3333, 0.6667, 0.1718], ["N", 0.3333, 0.1667, 0.1718], ["N", 0.5, 0.5, 0.1718], ["N", 0.6667, 0.8333, 0.1718], ["N", 0.5, 0.0, 0.1718], ["N", 0.6667, 0.3333, 0.1718], ["N", 0.8333, 0.6667, 0.1718], ["N", 0.8333, 0.1667, 0.1718], ["Ga", 0.0, 0.5, 0.2116], ["Ga", 0.1667, 0.8333, 0.2116], ["Ga", 0.0, 0.0, 0.2116], ["Ga", 0.1667, 0.3333, 0.2116], ["Ga", 0.3333, 0.6667, 0.2116], ["Ga", 0.3333, 0.1667, 0.2116], ["Ga", 0.5, 0.5, 0.2116], ["Ga", 0.6667, 0.8333, 0.2116], ["Ga", 0.5, 0.0, 0.2116], ["Ga", 0.6667, 0.3333, 0.2116], ["Ga", 0.8333, 0.6667, 0.2116], ["Ga", 0.8333, 0.1667, 0.2116], ["N", 0.1667, 0.6667, 0.2247], ["N", 0.3333, 1.0, 0.2247], ["N", 0.1667, 0.1667, 0.2247], ["N", 0.3333, 0.5, 0.2247], ["N", 0.5, 0.8333, 0.2247], ["N", 0.5, 0.3333, 0.2247], ["N", 0.6667, 0.6667, 0.2247], ["N", 0.8333, 1.0, 0.2247], ["N", 0.6667, 0.1667, 0.2247], ["N", 0.8333, 0.5, 0.2247], ["N", 0.0, 0.8333, 0.2247], ["N", 1.0, 0.3333, 0.2247], ["H", 0.3333, 1.0, 0.2454], ["H", 0.1667, 0.1667, 0.2454], ["H", 0.3333, 0.5, 0.2454], ["H", 0.5, 0.8333, 0.2454], ["H", 0.6667, 0.6667, 0.2454], ["H", 0.6667, 0.1667, 0.2454], ["H", 0.8333, 0.5, 0.2454], ["H", 0.0, 0.8333, 0.2454], ["H", 1.0, 0.3333, 0.2454], ["Ho", 0.5146, 0.1521, 0.9354], ["Ho", 0.4847, 0.1346, 0.8127], ["O", 0.661, 0.3164, 0.611], ["O", 0.5893, 0.9348, 0.7138], ["Ho", 0.8833, 0.7977, 0.8727], ["O", 0.6697, 0.8938, 0.6082], ["O", 0.7048, 0.349, 0.8517], ["O", 0.4551, 0.7158, 0.7818], ["Ho", 0.8528, 0.8222, 0.9359], ["Ho", 0.401, 0.5611, 0.6383], ["Ho", 0.1208, 0.1092, 0.8129], ["O", 0.5035, 0.0641, 0.7695], ["Ho", 0.0739, 0.7967, 0.8162], ["Ca", 0.7897, 0.1165, 0.6982], ["Ho", 0.5955, 0.759, 0.6918], ["O", 0.8728, 0.6295, 0.8983], ["O", 0.5155, 0.0418, 0.6587], ["O", 0.3447, 0.5946, 0.8993], ["Ho", 0.3567, 0.8434, 0.6342], ["O", 0.5309, 0.4806, 0.8562], ["O", 0.1297, 0.3235, 0.612], ["O", 0.707, 0.778, 0.9013], ["O", 0.1822, 0.2556, 0.8462], ["O", 0.3011, 0.1331, 0.7958], ["Ho", 0.4124, 0.9489, 0.6978], ["O", 0.0737, 0.957, 0.8452], ["O", 0.5346, 0.9923, 0.8986], ["O", 0.4067, 0.1167, 0.8565], ["O", 0.3501, 0.6739, 0.6098], ["O", 0.3399, 0.6584, 0.9601], ["Ho", 0.1932, 0.1184, 0.8772], ["O", 0.1966, 0.1685, 0.6764], ["Ho", 0.1287, 0.1444, 0.6336], ["O", 0.0128, 0.5454, 0.6085], ["O", 0.2988, 0.8716, 0.8217], ["O", 0.8184, 0.5202, 0.7375], ["O", 0.5007, 0.0212, 0.6081], ["O", 0.9258, 0.2925, 0.8642], ["O", 0.1838, 0.3266, 0.9622], ["Ho", 0.1214, 0.9527, 0.6916], ["O", 0.7057, 0.2369, 0.718], ["Ho", 0.8408, 0.8194, 0.7619], ["Ho", 0.4108, 0.9068, 0.8615], ["Ho", 0.5302, 0.6571, 0.8741], ["O", 0.4119, 0.7451, 0.67], ["O", 0.3637, 0.1867, 0.9088], ["O", 0.2163, 0.8492, 0.6678], ["Ho", 0.6843, 0.5261, 0.8231], ["O", 0.0138, 0.487, 0.9612], ["O", 0.6846, 0.2996, 0.9061], ["Ho", 0.1866, 0.4875, 0.9335], ["Ho", 0.2494, 0.59, 0.699], ["O", 0.0366, 0.4974, 0.7133], ["O", 0.5307, 0.3349, 0.6677], ["Ho", 0.3906, 0.3023, 0.7], ["O", 0.196, 0.8422, 0.6086], ["O", 0.6191, 0.6548, 0.6559], ["O", 0.6693, 0.7454, 0.7324], ["Ho", 0.5322, 0.3154, 0.8784], ["Ho", 0.5607, 0.9108, 0.7566], ["Ca", 0.5186, 0.8232, 0.933], ["Ho", 0.8317, 0.4334, 0.6989], ["O", 0.6228, 0.3435, 0.7971], ["O", 0.1143, 0.6828, 0.7834], ["O", 0.9915, 0.8952, 0.6551], ["O", 0.1649, 0.2819, 0.9048], ["O", 0.298, 0.1559, 0.6102], ["Ho", 0.4767, 0.1884, 0.6338], ["Ho", 0.7151, 0.1726, 0.8718], ["O", 0.3474, 0.1533, 0.9629], ["O", 0.8504, 0.6537, 0.9601], ["O", 0.0262, 0.9153, 0.788], ["O", 0.8368, 0.6882, 0.6109], ["O", 0.0283, 0.4839, 0.9054], ["O", 0.6757, 0.3267, 0.9609], ["Ho", 0.7946, 0.8386, 0.6344], ["O", 0.4925, 0.4778, 0.6106], ["O", 0.7399, 0.949, 0.6655], ["O", 0.9619, 0.0083, 0.6077], ["Ho", 0.0234, 0.7295, 0.6359], ["O", 0.3288, 0.0806, 0.7131], ["Ho", 0.2719, 0.6716, 0.8106], ["O", 0.4429, 0.7376, 0.8427], ["Ho", 0.6309, 0.8485, 0.8164], ["O", 0.4057, 0.539, 0.712], ["O", 0.0078, 0.995, 0.9622], ["O", 0.8962, 0.6501, 0.8397], ["Ho", 0.1824, 0.1585, 0.938], ["O", 0.0312, 0.8496, 0.7313], ["Ho", 0.9288, 0.5032, 0.8667], ["Ho", 0.692, 0.0657, 0.6354], ["O", 0.6017, 0.0239, 0.837], ["O", 0.5104, 0.9898, 0.9611], ["Ho", 0.6388, 0.3153, 0.754], ["O", 0.2042, 0.4713, 0.6617], ["O", 0.1286, 0.5697, 0.8442], ["O", 0.0282, 0.9643, 0.9044], ["O", 0.6898, 0.8295, 0.9607], ["Ca", 0.2627, 0.9971, 0.7585], ["Ho", 0.0499, 0.6613, 0.7418], ["Ho", 0.1464, 0.4017, 0.871], ["O", 0.2779, 0.7757, 0.7259], ["Ca", 0.6848, 0.5025, 0.6377], ["O", 0.7502, 0.948, 0.7775], ["Ho", 0.857, 0.4841, 0.9322], ["Ho", 0.516, 0.5699, 0.7538], ["O", 0.6865, 0.6447, 0.7853], ["Ho", 0.0186, 0.4156, 0.6397], ["O", 0.7164, 0.7661, 0.8433], ["O", 0.4889, 0.3685, 0.7405], ["O", 0.8489, 0.2398, 0.6586], ["O", 0.9065, 0.5393, 0.6593]]}, "definitions": "The barrier for holes is the channel's valence edge less the insulator's, and that for electrons is the insulator's conduction edge less the channel's. By our own rule, the glass's valence edge passes over one filled level for every 20 anions, which in oxides usually puts it 0.2 to 0.7 eV under the highest, and with nitrogen can put it further. Its conduction edge passes over up to as many empty levels that are spread over fewer than ten atoms.", "run_times": ["r²SCAN and HSE06 on the channel's crystal in our DFT code (4 atoms): 11 s on 16 vCPUs (Intel Xeon).", "melt, quench and vibrations of the glass with PET-MAD, 6 runs (98 atoms): 780 to 1,859 s each on 4 vCPUs (AMD EPYC, Intel Xeon).", "r²SCAN relaxation of the glass in our DFT code, 6 runs (98 atoms): 123 to 684 s each on 16 vCPUs (AMD EPYC).", "levels of the glass in our DFT code, once with HSE06 and twice with dielectric-dependent PBE0, 6 runs (98 atoms): 219 to 588 s each on 16 vCPUs (AMD EPYC, Intel Xeon).", "melt and quench of the insulator on the channel with PET-MAD, 10 runs (280 atoms): 613 to 1,698 s each on 16 vCPUs (AMD EPYC, Intel Xeon).", "r²SCAN relaxation of the stack in our DFT code, 10 runs (370 atoms): 505 to 1,003 s each on 16 vCPUs (AMD EPYC, Intel Xeon)."]}